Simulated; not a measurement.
{"series": "Capture at the levels of Sc_Hf–Li_i in monoclinic HfO₂", "what_changes": "the charge", "about": "These values are gathered from the members' own records, and the series may have further members that aren't given here. A pair of members is compared in the methods that have both. The methods disagree on it if two put it in opposite orders, each by more than any stated margin, and it's otherwise too close to tell if one is within that margin. Signs are counted likewise. A percentage is null where the mean size is within the margin. Agreement between methods doesn't show that they're right.", "quantities": [{"quantity": "the level above the valence band, in eV", "methods_and_checks": ["DFT, in supercells of 120 to 224 sites, with the screened hybrid HSE06, r²SCAN with 1/ε∞ of exact exchange (DD-r²SCAN), the middle-range hybrid HISS and plain r²SCAN. Each has its own band edges and its own curves, along the line between the two charges' minima. A small v is a vacancy. HSE06's levels passed their lab check, missing 55 measured ones, mostly in Si, Ge and GaN, by 0.13 eV on average (10% of the gap), while HISS's and r²SCAN's failed it. HSE06's differences within a host missed by 0.14 eV, nearly their own mean size, its only three in oxides were about 0.4 eV too shallow, and no gate oxide or silicon nitride was checked."], "members": [{"member": "(+1/0)", "note": "Its own record has further notes.", "HSE06": 0.34, "DD-r²SCAN": 0.81, "HISS": 0.84}, {"member": "(0/-1)", "HSE06": 5.67, "DD-r²SCAN": 6.19, "HISS": 6.44}], "agreement": {"margin": 0.03, "all methods": {"on_each_member's_sign": {"agree": 2, "disagree": 0}, "on_each_pair's_order": {"agree": 1, "disagree": 0}}, "DD-r²SCAN against HSE06": {"on_each_member's_sign": {"agree": 2, "disagree": 0}, "on_each_pair's_order": {"agree": 1, "disagree": 0}, "mean_difference": 0.495, "mean_absolute_difference_as_percent_of_the_mean_size": 16.5, "mean_absolute_difference_in_changes_between_members_as_percent_of_their_mean_size": 0.9}, "HISS against HSE06": {"on_each_member's_sign": {"agree": 2, "disagree": 0}, "on_each_pair's_order": {"agree": 1, "disagree": 0}, "mean_difference": 0.635, "mean_absolute_difference_as_percent_of_the_mean_size": 21.1, "mean_absolute_difference_in_changes_between_members_as_percent_of_their_mean_size": 5.1}}}, {"quantity": "the mean of the two charges' relaxation energies, in eV", "methods_and_checks": ["DFT, in supercells of 120 to 224 sites, with the screened hybrid HSE06, r²SCAN with 1/ε∞ of exact exchange (DD-r²SCAN), the middle-range hybrid HISS and plain r²SCAN. Each has its own band edges and its own curves, along the line between the two charges' minima. A small v is a vacancy. These missed their lab check: 20 in HSE06, mostly in GaN, were too large by 0.17 eV on average (53% of their mean), as an offset and not a factor, though changes within a host were good to 28%."], "members": [{"member": "(+1/0)", "note": "Its own record has further notes. HSE06's, DD-r²SCAN's and HISS's rest on an extended curve.", "HSE06": 1.13, "DD-r²SCAN": 1.21, "HISS": 1.39}, {"member": "(0/-1)", "note": "HSE06's, DD-r²SCAN's and HISS's rest on an extended curve.", "HSE06": 0.81, "DD-r²SCAN": 0.93, "HISS": 0.95}], "agreement": {"margin": 0.03, "all methods": {"on_each_member's_sign": {"agree": 2, "disagree": 0}, "on_each_pair's_order": {"agree": 1, "disagree": 0}}, "DD-r²SCAN against HSE06": {"on_each_member's_sign": {"agree": 2, "disagree": 0}, "on_each_pair's_order": {"agree": 1, "disagree": 0}, "mean_difference": 0.1, "mean_absolute_difference_as_percent_of_the_mean_size": 10.3, "mean_absolute_difference_in_changes_between_members_as_percent_of_their_mean_size": 12.5}, "HISS against HSE06": {"on_each_member's_sign": {"agree": 2, "disagree": 0}, "on_each_pair's_order": {"agree": 1, "disagree": 0}, "mean_difference": 0.2, "mean_absolute_difference_as_percent_of_the_mean_size": 20.6, "mean_absolute_difference_in_changes_between_members_as_percent_of_their_mean_size": 37.5}}}]}